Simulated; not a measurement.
{"formula": "LiGaSiO4", "space_group": "Pna2_1", "property": "surface energy and band edges", "of": {"face": "(2 1 0)", "termination": "O, with GaO at 0.16 Å beneath it as cut"}, "method": {"name": "r²SCAN on a slab, with HSE06 for the band edges that are marked so", "program": "dft", "known_error": "In our tests on ten faces, ionisation energies were on average 0.4 eV off in HSE06 and 0.8 in r²SCAN, and up to 1.1 and 1.7 too low (MgO), and seven faces' affinities 0.3 and 0.4 eV off on average, and up to 0.9 and 1.2; the surface energy is untested."}, "notes": ["The cut parts groups that share a corner in the crystal, and leaves the bridging O on only one of them. Such a face may bond again in a way that wasn't found, and lie much lower.", "The band edges are the crystal's own, and leave out the face's states in the gap.", "The slab is bare and stoichiometric. A learned potential (PET-OMat) chose its cut and starting positions, from which r²SCAN relaxed it, with its middle held. A reconstruction may have been missed.", "The remaining notes are on the crystal's structure and ground state.", "The gap in r²SCAN is typically 20 to 30% too narrow, by our tests."], "caution": "Some of these results are doubtful; see the notes after them.", "values": {"surface_energy_J_per_m2": 0.97, "ionisation_energy_eV": 7.55, "electron_affinity_eV": 2.55, "ionisation_energy_hse06_eV": 8.43, "electron_affinity_hse06_eV": 2.21, "gap_at_face_eV": 3.27, "filled_surface_states_above_valence_top_eV": 1.23, "empty_surface_states_below_conduction_bottom_eV": 0.51, "tensile_surface_stress_averaged_over_directions_N_per_m": 0.1, "outer_atoms_move_out_from_slab_middle_A": {"O": -0.2}}, "structure": {"cell": {"a": 10.106, "b": 6.632, "c": 4.965}, "sites": [["Li", "4a", 0.1486, 0.0096, 0], ["Ga", "4a", 0.1702, 0.5103, 0.0036], ["Si", "4a", 0.0925, 0.2701, 0.5047], ["O", "4a", 0.0651, 0.7333, 0.9389], ["O", "4a", 0.1194, 0.2796, 0.8285], ["O", "4a", 0.1592, 0.0627, 0.3914], ["O", "4a", 0.1682, 0.4613, 0.3678]], "relaxed_in": "r²SCAN", "starting_structure": "a calculated one from the Materials Cloud three-dimensional crystals database, as copied in the data set Massive Atomic Diversity", "slab": {"atoms": 140, "thickness_A": 20.1, "surface_cell": {"a": 4.96, "b": 16.68, "gamma": 90.0}}}, "ground_state": {"method": "r²SCAN", "program": "dft", "energy_above_hull_meV_per_atom": 25, "magnetic_order": "none"}, "notes_on_the_results": {"notes": ["Relaxing forms new Li–O bonds of 1.82 Å in place of severed ones.", "It moves Li atoms by up to 2.5 Å, so the values are of a face that has rearranged, and may no longer end as it was cut.", "The cut breaks 4.8 Ga–O (1.85 Å) and 4.8 Li–O (1.99 to 2.04 Å) bonds per nm², for the two new faces together.", "The remaining notes are on the crystal's structure and ground state.", "The crystal lies 25 meV per atom above another structure of this formula, a measured one (COD 8104244) in space group R3."]}, "run_times": {"this_property": ["The learned potential PET-OMat, first guess at the structure, which DFT may not use (28 atoms): 13 s on 4 vCPUs (AMD EPYC).", "The learned potential PET-OMat, screening and relaxations of candidate slabs, 4 runs: from 4.4 min (at most 128 atoms, 1 face) to 12 min (at most 128 atoms, 12 faces) on 16 vCPUs (AMD EPYC), summing to 27 min.", "r²SCAN relaxation in a fixed cell, 6 runs (cell with vacuum): from 23 s (56 atoms, 8 k-points, 5 steps) to 3.6 min (140 atoms, 4 k-points, 7 steps) on 16 vCPUs (Intel Xeon), summing to 7.1 min.", "r²SCAN single point, 8 runs (cell with vacuum): from 15 s (56 atoms, 6 k-points) to 92 s (140 atoms, 10 k-points) on 16 vCPUs (Intel Xeon), summing to 6.0 min.", "r²SCAN single point, 4 runs: from 28 s (28 atoms, 40 k-points) to 36 s (28 atoms, 60 k-points) on 4 vCPUs (Intel Xeon), summing to 2.2 min.", "r²SCAN single point with band energies, 3 runs (10 k-points, cell with vacuum): from 95 s (84 atoms, bands at 18 k-points) to 3.9 min (140 atoms, bands at 18 k-points) on 16 vCPUs (Intel Xeon), summing to 7.7 min.", "r²SCAN single point with band energies, 2 runs (28 atoms, bands at 1 k-point): 16 s (16 k-points) and 22 s (30 k-points) on 4 vCPUs (Intel Xeon).", "HSE06 single point with band energies (28 atoms, 16 k-points, bands at 1 k-point): 24 s on 16 vCPUs (Intel Xeon).", "HSE06 single point, 3 runs (cell with vacuum): from 59 s (56 atoms, 3 k-points) to 2.2 min (84 atoms, 3 k-points) on 16 vCPUs (Intel Xeon), summing to 4.9 min.", "Together these used 14 vCPU-hours.", "These runs were for 3 cuts of its faces together."]}}